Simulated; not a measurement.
{"formula": "ErNiO3", "space_group": "P2_1/c", "property": "band gap", "method": {"name": "HSE06, without phonons or spin–orbit coupling", "program": "our DFT code", "known_error": "In our tests on 44 magnetic insulators of 3d metals, HSE06 missed the measured gap, mostly an edge of absorption, by 0.7 eV on average, and was usually too wide."}, "notes": ["The least direct gap is taken within one spin.", "HSE06's band edges were sought on its k-mesh, at points where the ground state's bands lie at or near their edges, and where its own levels pointed to a narrower gap. So a place that symmetry doesn't fix is usually taken from those bands, and is only rough.", "Real 4f levels can lie within the gap, and absorb light below it.", "HSE06 can hold up moments and open a false gap in a compound that is really a metal, as many with one d electron or a mixed valence are.", "Coordinates of k are in the reciprocal axes of the conventional cell.", "The remaining notes are on the crystal's structure and ground state.", "The measured crystal that matches it was made under high pressure, and may be only metastable at normal pressure.", "Er is calculated as trivalent, with its 4f electrons held in the core, so their moment and levels are left out. Its PAW file is pslibrary's, regenerated with an added f projector that was set by agreement with VASP.", "r²SCAN+U can choose the wrong magnetic order, or give one to a crystal that really has none."], "values": {"band_gap_eV": 1.16, "gap_type": "indirect", "valence_top_at": "zone-boundary point k = (0.5, 0, 0)", "conduction_bottom_at": "near k = (0.34, 0.39, −0.32)", "least_direct_gap_eV": 1.35, "least_direct_gap_at": "zone-boundary point k = (0, 0.5, 0.5)", "sizes_of_the_largest_moments_within_atomic_spheres_μB": {"Ni": 1.56}}, "structure": {"cell": {"a": 5.126, "b": 5.496, "c": 8.959, "beta": 124.74}, "sites": [["Er", "4e", 0.2281, 0.0768, 0.7495], ["Ni", "2a", 0, 0, 0], ["Ni", "2d", 0.5, 0, 0.5], ["O", "4e", 0.1466, 0.1884, 0.4481], ["O", "4e", 0.2611, 0.7039, 0.4449], ["O", "4e", 0.3635, 0.0334, 0.2563]], "relaxed_in": "r²SCAN+U (U = 2.4 eV on Ni)", "starting_structure": "a measured one from the Crystallography Open Database"}, "ground_state": {"method": "r²SCAN+U", "program": "our DFT code", "energy_above_hull_meV_per_atom": 0, "band_gap_eV": 0.4, "magnetic_order_without_4f_moments": "ferromagnetic"}, "notes_on_the_results": {"notes": ["Both edges belong to the majority spin."]}, "run_times": {"this_property": ["Our DFT code, HSE06 single point with band energies (20 atoms, 36 k-points, bands at 11 k-points, spin-polarised): 11 min on 16 vCPUs (AMD EPYC)."]}}